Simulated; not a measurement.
{"formula": "BaCdPF", "space_group": "P4/nmm", "property": "phonon spectrum", "method": {"name": "harmonic phonons by finite displacements in r²SCAN", "program": "The DFT code for the forces and phonopy 4.13 for the interpolation, with our own scripts for the force constants and sums", "known_error": "In our tests of r²SCAN on insulators without moments, the highest optical frequency at Γ, without any longitudinal shift, was typically 1.3% from the measured one (91 crystals) and the entropy at 298 K 1.2% (62), with nine in ten within about 6 and 4%, but one soft polar mode was 30% too low."}, "notes": ["The force constants are from frozen waves at 8 distinct wavevectors, on a superlattice that is at least 12 Å across.", "The LO–TO splitting is from Born charges and ε∞ found by perturbation theory with r²SCAN.", "The optical frequencies at Γ are without the shift of the longitudinal modes.", "The sums over the modes are given whether or not the crystal survives to each temperature, and leave out anharmonicity and thermal expansion.", "An instability between the calculated wavevectors could be missed, as could a weak one to a uniform strain.", "The Debye temperature is that of a Debye spectrum with the same mean frequency, and can lie far from the usual one, which rests on the sound waves.", "The dispersion's lines are in the reciprocal axes of the conventional cell, and run from Γ up to the wave that doubles the primitive cell. A point with * is interpolated, which is least sure for the lowest branches, and can make a real mode imaginary. At ζ = 0 the longitudinal modes have their shift for that direction.", "The remaining notes are on the crystal's structure and ground state.", "The gap in r²SCAN is typically 20 to 30% too narrow, by our tests."], "values": {"has_imaginary_modes": false, "highest_frequency_cm-1": 338, "optical_frequencies_at_gamma_cm-1": [57, 57, 81, 81, 84, 87, 105, 105, 131, 172, 172, 202, 202, 204, 206, 208, 208, 248, 248, 267, 294], "highest_longitudinal_frequency_at_gamma_cm-1": 338, "frequencies_at_zone_boundary_cm-1": {"Z": [37, 37, 39, 39, 56, 64, 84, 84, 87, 104, 104, 139, 173, 173, 201, 201, 204, 208, 208, 248, 248, 267, 273, 338], "R": [63, 63, 67, 67, 79, 79, 81, 81, 104, 104, 133, 133, 190, 190, 204, 204, 226, 226, 238, 238, 247, 247, 269, 269], "X": [64, 64, 67, 67, 78, 78, 82, 82, 109, 109, 128, 128, 190, 190, 213, 213, 222, 222, 226, 226, 254, 254, 270, 270], "M": [69, 69, 69, 69, 81, 81, 89, 89, 127, 127, 130, 130, 186, 186, 205, 205, 228, 228, 238, 238, 255, 255, 285, 285], "A": [69, 69, 70, 70, 82, 82, 88, 88, 126, 126, 131, 131, 186, 186, 208, 208, 226, 226, 237, 237, 255, 255, 285, 285]}, "dispersion_cm-1": {"(ζ, 0, 0)": {"ζ = 0": [0, 0, 0, 57, 57, 81, 81, 84, 87, 105, 105, 131, 172, 197, 202, 204, 206, 208, 208, 248, 248, 267, 277, 294], "ζ = 1/8*": [20, 23, 40, 59, 60, 78, 80, 87, 94, 104, 109, 129, 175, 201, 203, 205, 206, 208, 212, 246, 248, 266, 277, 290], "ζ = 1/4*": [39, 45, 63, 65, 73, 74, 77, 88, 101, 111, 114, 126, 180, 204, 207, 208, 209, 212, 221, 242, 248, 263, 276, 280], "ζ = 3/8*": [55, 64, 64, 68, 73, 73, 84, 93, 100, 112, 124, 126, 184, 199, 209, 212, 216, 218, 225, 235, 250, 258, 272, 273], "ζ = 1/2": [64, 64, 67, 67, 78, 78, 82, 82, 109, 109, 128, 128, 190, 190, 213, 213, 222, 222, 226, 226, 254, 254, 270, 270]}, "(ζ, ζ, 0)": {"ζ = 0": [0, 0, 0, 57, 57, 81, 81, 84, 87, 105, 105, 131, 172, 197, 202, 204, 206, 208, 208, 248, 248, 267, 277, 294], "ζ = 1/8*": [31, 34, 50, 60, 65, 74, 86, 90, 92, 106, 111, 127, 182, 201, 206, 206, 208, 210, 218, 241, 251, 264, 277, 286], "ζ = 1/4": [56, 57, 67, 68, 72, 83, 96, 97, 97, 109, 119, 126, 191, 201, 204, 215, 219, 221, 226, 238, 255, 256, 278, 279], "ζ = 3/8*": [64, 68, 72, 73, 78, 80, 85, 93, 121, 124, 124, 129, 188, 197, 204, 213, 214, 225, 237, 250, 252, 252, 281, 283], "ζ = 1/2": [69, 69, 69, 69, 81, 81, 89, 89, 127, 127, 130, 130, 186, 186, 205, 205, 228, 228, 238, 238, 255, 255, 285, 285]}, "(0, 0, ζ)": {"ζ = 0": [0, 0, 0, 57, 57, 81, 81, 87, 96, 105, 105, 131, 172, 172, 202, 202, 204, 208, 208, 248, 248, 267, 273, 338], "ζ = 1/8*": [10, 10, 16, 55, 55, 81, 81, 87, 93, 105, 105, 133, 172, 172, 202, 202, 204, 208, 208, 248, 248, 267, 273, 338], "ζ = 1/4*": [20, 20, 31, 51, 51, 82, 82, 85, 87, 104, 104, 136, 172, 172, 201, 201, 204, 208, 208, 248, 248, 267, 273, 338], "ζ = 3/8*": [29, 29, 45, 45, 45, 74, 83, 83, 87, 104, 104, 138, 173, 173, 201, 201, 204, 208, 208, 248, 248, 267, 273, 338], "ζ = 1/2": [37, 37, 39, 39, 56, 64, 84, 84, 87, 104, 104, 139, 173, 173, 201, 201, 204, 208, 208, 248, 248, 267, 273, 338]}}, "density_of_states": {"bin_width_cm-1": 20, "percent_of_modes": [0, 1, 5, 16, 12, 8, 7, 0, 1, 6, 17, 8, 10, 7, 2, 0, 0]}, "mean_frequency_cm-1": 159, "mean_frequency_by_element_cm-1": {"Ba": 95, "Cd": 98, "P": 219, "F": 223}, "debye_temperature_of_the_mean_frequency_K": 304, "widest_gap_cm-1": 33, "branch_groups": [{"branches": 12, "range_cm-1": [0, 139], "kinetic_energy_percent": {"Ba": 48, "Cd": 45}}, {"branches": 12, "range_cm-1": [172, 338], "kinetic_energy_percent": {"F": 48, "P": 45}}], "zero_point_energy_meV_per_atom": 29.5, "vibrational_free_energy_meV_per_atom": {"50 K": 29, "100 K": 24, "200 K": 3, "298 K": -30, "600 K": -171, "1000 K": -419}, "vibrational_entropy_J_per_K_mol_atoms": {"50 K": 4.8, "100 K": 13.3, "200 K": 26.9, "298 K": 36.0, "600 K": 52.9, "1000 K": 65.5}, "isochoric_heat_capacity_J_per_K_mol_atoms": {"50 K": 8.5, "100 K": 16.3, "200 K": 22.0, "298 K": 23.5, "600 K": 24.6, "1000 K": 24.8}, "isochoric_specific_heat_at_298_K_J_per_g_K": 0.314, "mean_on_site_force_constant_N_per_m": {"Ba": 86, "Cd": 77, "P": 92, "F": 58}, "rms_displacement_along_one_axis_at_298_K_Å": {"Ba": 0.099, "Cd": 0.106, "P": 0.098, "F": 0.112}, "rms_displacement_along_one_axis_at_0_K_Å": {"Ba": 0.039, "Cd": 0.043, "P": 0.053, "F": 0.066}, "rms_displacement_by_axis_at_298_K_Å": {"Ba": {"c": 0.102, "perpendicular to c": 0.098}, "Cd": {"c": 0.118, "perpendicular to c": 0.1}, "P": {"c": 0.102, "perpendicular to c": 0.096}, "F": {"c": 0.116, "perpendicular to c": 0.111}}}, "structure": {"origin_choice": 2, "cell": {"a": 4.347, "c": 9.529}, "sites": [["Ba", "2c", 0.25, 0.25, 0.3419], ["Cd", "2a", 0.75, 0.25, 0], ["P", "2c", 0.25, 0.25, 0.831], ["F", "2b", 0.75, 0.25, 0.5]], "relaxed_in": "r²SCAN", "starting_structure": "a calculated one from the Materials Project"}, "ground_state": {"method": "r²SCAN", "program": "dft", "energy_above_hull_meV_per_atom": 0, "magnetic_order": "none"}, "notes_on_the_results": {"notes": ["The zone's boundary is listed only where a wave doubles the cell. The softest mode there has 81% of its kinetic energy on Cd and 13% on P, and moves the atoms mostly perpendicular to c. Cd moves furthest."]}, "run_times": {"this_property": ["r²SCAN single point, 9 runs (8 atoms, 128 k-points): 11 to 24 s each on 4 vCPUs (AMD EPYC), summing to 3.2 min.", "r²SCAN single point, 24 runs: from 12 s (16 atoms, 64 k-points) to 29 s (32 atoms, 32 k-points) on 16 vCPUs (AMD EPYC), summing to 7.5 min.", "r²SCAN DFPT permittivity and Born charges with their ground state (8 atoms, 128 k-points, 432-point k-mesh for the density and further k-points of its own for the field's response): 40 s on 16 vCPUs (AMD EPYC).", "phonopy, phonon spectrum and thermal properties from given force constants (8 atoms): 2 s on 4 vCPUs (AMD EPYC).", "phonopy, phonon density of states from given force constants (8 atoms): 2 s on 4 vCPUs (AMD EPYC).", "phonopy, phonon dispersion from given force constants (8 atoms): 2 s on 4 vCPUs (AMD EPYC).", "Together these used 2.4 vCPU-hours."]}}